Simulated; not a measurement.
{"formula": "K2TlAsF6", "space_group": "P1", "property": "refractive index and optical absorption", "method": {"name": "r²SCAN by independent particles, moved to HSE06's gap, without excitons, local fields, phonons or spin–orbit coupling", "program": "dft", "known_error": "In our tests on 54 crystals with direct gaps over 1.2 eV, it missed the refractive index measured below the gap by 3% on average, while Abbe numbers were about a quarter too high, and absorption near the edge was often only half the measured."}, "notes": ["If p, d or f levels of Tl form a band edge, spin–orbit coupling mixes them, which can brighten a weak or forbidden transition, though not one that parity forbids, and can shrink the spread between polarisations.", "The onsets share the error of HSE06's gap. In our tests on ten halides of Tl or Pb, HSE06 without spin–orbit coupling missed the measured gap by 0.3 eV on average, either way.", "In our tests on five halides of Tl or Pb, HSE06's gap with the coupling was 0.4 to 1.0 eV narrower than the measured one.", "Coordinates of k are in the reciprocal axes of the conventional cell.", "The remaining notes are on the crystal's structure and ground state.", "Without spin–orbit coupling, the gap in r²SCAN of a halide of Tl or Pb is typically about 10% too narrow.", "With spin–orbit coupling a gap in r²SCAN is usually too narrow, so it needn't be nearer the real one than the gap without."], "caution": "Some of these results are doubtful; see the notes after them.", "values": {"refractive_index_at_long_wavelengths": 1.6, "electronic_permittivity": 2.56, "refractive_index_at_589_nm": 1.62, "refractive_index_at_589_nm_by_polarisation": {"at 52° from a": 1.58, "at 9° from c": 1.64, "at 28° from b": 1.65}, "birefringence_at_long_wavelengths": 0.063, "birefringence_at_589_nm": 0.068, "abbe_number": 33, "onset_of_direct_absorption_at_1_per_μm_eV": 5.62, "onset_above_band_gap_eV": 0.43, "onset_of_direct_absorption_at_10_per_μm_eV": 5.75, "direct_absorption_at_589_nm_per_μm": 0, "efficiency_of_an_ideal_solar_cell_0.5_μm_thick_by_direct_absorption_percent": 0.0}, "structure": {"cell": {"a": 6.003, "b": 6.245, "c": 6.24, "alpha": 66.31, "beta": 89.42, "gamma": 64.98}, "sites": [["K", "1a", 0, 0, 0], ["K", "1a", 0.4433, 0.0232, 0.4697], ["Tl", "1a", 0.7383, 0.5326, 0.2168], ["As", "1a", 0.2048, 0.5211, 0.7158], ["F", "1a", 0.0808, 0.3168, 0.611], ["F", "1a", 0.1646, 0.3205, 0.0437], ["F", "1a", 0.3232, 0.6367, 0.4169], ["F", "1a", 0.3884, 0.6483, 0.8454], ["F", "1a", 0.4962, 0.2329, 0.7989], ["F", "1a", 0.8124, 0.1068, 0.3416]], "relaxed_in": "r²SCAN", "starting_structure": "a calculated one from the Alexandria database"}, "ground_state": {"method": "r²SCAN", "program": "dft", "energy_above_hull_meV_per_atom": 63, "magnetic_order": "none"}, "notes_on_the_results": {"notes": ["Every transition is moved up by 0.72 eV, which makes the least direct gap 5.45 eV, as in HSE06. The band gap in HSE06 is 5.19 eV, and without phonons nothing is absorbed between the two.", "The transition across r²SCAN's least direct gap, at the zone-boundary point k = (0, 0.5, 0), is weak: its Kane energy 2|p|²/m is 0.24 eV, as a mean over polarisations. The first transition at that point whose mean Kane energy is 1 eV or more lies 0.54 eV higher.", "Some polarisation reaches 1 per μm at 5.52 eV, and at 5.74 eV all of them do, a spread of 0.21 eV. The first polarisation lies at 17° from c and the last at 22° from b, 82° apart.", "Up to 12 eV, the mean ε₂, smoothed by 0.1 eV, has peaks of 3.4 at 6.3 eV, 2.3 at 8.5 eV and 1.6 at 11.3 eV.", "Spin–orbit coupling, which is left out, narrows the least direct gap by 0.17 eV, and may move the onsets by as much.", "The remaining notes are on the crystal's structure and ground state.", "The crystal's relaxation moved far from the starting structure."]}, "run_times": {"this_property": ["HSE06 single point with band energies (10 atoms, 3×3×3 k-mesh, bands at 5 k-points): 12 s on 16 vCPUs (Intel Xeon).", "r²SCAN single point with independent-particle optics (10 atoms, 100 k-points, 82 bands, k·p interpolation between the k-points): 97 s on 4 vCPUs (Intel Xeon).", "r²SCAN single point with independent-particle optics (10 atoms, 100 k-points, 1 k-point for the optics, 23 empty bands): 56 s on 4 vCPUs (Intel Xeon).", "Together these used 13 vCPU-minutes."]}}